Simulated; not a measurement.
{"material": "amorphous C₆₉H₁₃Si₁₁O₇ at 2.649 g/cm³", "nominal_atomic_percent": {"C": 69.0, "H": 13.0, "O": 7.0, "Si": 11.0}, "how_its_cells_were_made": "Learned potentials (NEPs) cooled 6 melts of about 108 atoms (starting temperature 4000 K) at 35 to 140 K/ps, at the stated density. Of several coolings of each, the amorphous one of lowest energy was annealed by the learned potential PET-MAD. The amorphous ones were 5 from NEP89. VASP, in r²SCAN+rVV10 without spin, then relaxed each glass's atoms at 0 K. Springs hindered gas molecules from forming while it was hot, and O from bonding to C or H. The density is an input. So fast a quench leaves far more dangling bonds than a real film has, and the composition may really crystallise or unmix.", "remarks": ["Some of these results are doubtful; see the notes after them."], "cells": 5, "density": {"method": "It's an input.", "g_per_cm3": 2.65}, "pressure": {"method": "The static pressure at that density, in r²SCAN+rVV10 by our DFT code.", "known_error": "It was within 1.5 GPa of VASP's in 19 films. It depends on the quench, and isn't a prediction of a deposited film's stress.", "gpa": 7.2}, "thermal_conductivity": {"method": "Calculated by the harmonic theory of Allen and Feldman, in r²SCAN+rVV10 without spin, by our plane-wave PAW DFT code. That relaxed each cell's atoms again at its volume, to 0.003 eV/Å, and found its force constants by perturbation theory, at 500 eV and the k-point (¼, ¼, ¼). They were interpolated to 4×4×4 wavevectors, with the long-ranged forces of the Born charges. Those forces are left out in cells 1, 3, 4 and 5, where the filled and empty levels at that k-point, which may be a defect's, lie within 0.5 eV, and the levels there are smeared by 0.05 eV. A mode's diffusivity sums its couplings to the others by the heat flux, and we gave that sum's delta function a Gaussian's standard deviation of 2.4 to 2.5 meV, which is four spacings of the lower half of the modes. The modes have Bose–Einstein statistics, and the structure is frozen at every temperature. Anharmonicity, the long free paths of sound waves, any electrons' heat and a film's interfaces are left out.", "known_error": "It failed its check, and can read far too low. For 17 films of silicon nitride, silicon and carbon at room temperature, it gave a median 0.7 of the measured value, and 0.4 to 1.0 for eight in ten. It told them apart no better than one constant does. Hydrogenated silicon came out at a third of the measured value, and a bulk diamond-like carbon at under a tenth. Three carbon films read 0.8 to 1.5 at room temperature, and 0.4 to 0.9 at 100 K.", "numerical_tests": "In tests on ten networks' cells, more k-points moved the value at 300 K by 1% or less, and the Born charges' forces by up to 3%. Twice the atoms raised silicon's by 11%. VASP's force constants, with our own sum, agreed within about 1% in one cell.", "cautions": ["Some of these results are doubtful; see the notes after them."], "at_300_k_w_per_m_k": 1.35, "its_standard_error_over_the_cells": 0.01, "by_cell_at_300_k_w_per_m_k": {"1": 1.38, "2": 1.33, "3": 1.32, "4": 1.33, "5": 1.36}, "thermal_diffusivity_at_300_k_mm2_per_s": 0.668, "by_temperature_w_per_m_k": {"100 K": 0.386, "150 K": 0.673, "200 K": 0.936, "250 K": 1.16, "300 K": 1.35, "400 K": 1.62, "500 K": 1.79, "600 K": 1.91}, "notes_on_the_results": {"cautions": ["In every cell, halving or doubling the Gaussian changes the value at 100 K by 14 to 19%."]}}, "minimum_thermal_conductivity": {"method": "Cahill and Pohl's formula, for comparison, with the speeds of sound from Voigt's averages of VASP's r²SCAN+rVV10 elastic constants. For those a learned potential proposed how the ions follow a strain.", "known_error": "For 17 films, the value at 300 K was a median 0.75 of the measured one, and 0.55 to 1.5 for eight in ten. It told them apart no better than one constant does.", "longitudinal_and_transverse_speeds_km_per_s": [11.6, 6.72], "at_300_k_w_per_m_k": 1.9, "at_high_temperature_w_per_m_k": 3.5}, "thermodynamics": {"method": "Our harmonic sums over the same r²SCAN+rVV10 modes of our DFT code, at constant volume.", "known_error": "They weren't checked against measurements. They leave out anharmonicity, expansion, the glass transition and the configurational entropy.", "heat_capacity_j_per_g_k": {"100 K": 0.148, "150 K": 0.298, "200 K": 0.457, "250 K": 0.613, "300 K": 0.76, "400 K": 1.01, "500 K": 1.21, "600 K": 1.36}, "vibrational_entropy_at_300_k_j_per_k_and_mole_of_atoms": 6.39, "zero_point_energy_mev_per_atom": 169.0}, "vibrations": {"method": "Our sums over the same harmonic r²SCAN+rVV10 modes and Allen–Feldman diffusivities of our DFT code, with the cells pooled. A participation ratio is 1 where all atoms share a mode's energy equally.", "known_error": "They weren't checked against measurements. In four cells of various glasses, VASP's wavenumbers agreed within about 5 cm⁻¹ (root mean square). So small a cell describes the lowest band poorly, and overstates a localised mode's participation ratio.", "columns": ["per cent of the modes", "their mean diffusivity in mm²/s", "per cent of the conductivity at 300 K", "their mean participation ratio at Γ", "per cent of the infrared intensity at Γ, by the Born charges of cell 2"], "by_wavenumber_per_cm": {"0 to 200": [4.4, 1.181, 19.5, 0.21, 1.0], "200 to 400": [14.0, 0.785, 35.9, 0.32, 7.9], "400 to 600": [14.7, 0.648, 23.6, 0.4, 10.3], "600 to 800": [16.0, 0.525, 13.9, 0.4, 15.4], "800 to 1000": [13.0, 0.371, 4.9, 0.28, 17.3], "1000 to 1200": [13.0, 0.225, 1.7, 0.24, 13.7], "1200 to 1400": [11.7, 0.095, 0.4, 0.16, 18.6], "1400 to 1600": [7.0, 0.042, 0.0, 0.1, 8.5], "1600 to 1800": [1.9, 0.016, 0.0, 0.05, 3.6], "1800 to 2000": [0.1, 0.0, 0.0, 0.01, 0.0], "2000 to 2200": [0.1, 0.0, 0.0, 0.01, 1.3], "2200 to 2400": [0.1, 0.0, 0.0, 0.01, 0.3], "2400 to 2600": [0.1, 0.0, 0.0, 0.01, 0.0], "2600 to 2800": [0.1, 0.0, 0.0, 0.01, 0.0], "2800 to 3000": [1.1, 0.0, 0.0, 0.01, 0.8], "3000 to 3200": [2.3, 0.001, 0.0, 0.01, 1.1], "3200 to 3400": [0.4, 0.001, 0.0, 0.01, 0.4]}}, "notes_on_the_results": {"remarks": ["1 of the 6 melts ended with crystallites or stacked layers, and is left out."]}, "run_times": ["r²SCAN+rVV10 relaxation, perturbation theory and Allen–Feldman sums in our DFT code, 4 runs (107 to 110 atoms): 386 to 458 s each on 16 vCPUs (AMD EPYC).", "r²SCAN+rVV10 relaxation, perturbation theory with a field and Allen–Feldman sums in our DFT code (107 atoms): 454 s on 16 vCPUs (AMD EPYC)."]}